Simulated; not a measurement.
{"formula": "Fe3Al2Si3O12", "space_group": "Ia-3d", "property": "relaxed structure and ground state", "method": {"name": "rev-vdW-DF2", "program": "VASP 6.6.1", "in_general": "The crystal is relaxed with density functional theory in VASP, a plane-wave PAW code, using rev-vdW-DF2, a nonlocal van der Waals functional, with spin. DFT starts from a learned potential's guess (PET-MAD or PET-OMat) where that lies near the starting structure, and from the starting structure too where the guess goes far. A few collinear magnetic orders are tried wherever a moment survives, and the relaxation keeps the starting symmetry unless such an order lowers it. All this is at 0 K, for perfectly ordered crystals, without zero-point energy, spin–orbit coupling or a Hubbard U. VASP gives the energies, forces and stresses, and our own optimiser moves the atoms and the cell, with the stress corrected for the finite cutoff.", "caveats": ["This functional's exchange is a GGA's, which makes a magnetic insulator's gap far too narrow, or closes it. In our test rev-vdW-DF2 gave NiCl₂ 1.0 eV, where HSE06 gave 4.2.", "The ground state's runs didn't search the filling of the open d or f shell, so a state of lower energy, perhaps with a gap, may have been missed."]}, "notes": ["This functional's exchange is a GGA's, which makes a magnetic insulator's gap far too narrow, or closes it. In our test rev-vdW-DF2 gave NiCl₂ 1.0 eV, where HSE06 gave 4.2."], "structure": {"cell": {"a": 11.554}, "sites": [["Fe", "24c", 0.125, 0, 0.25], ["Al", "16a", 0, 0, 0], ["Si", "24d", 0.375, 0, 0.25], ["O", "96h", 0.0339, 0.0506, 0.6526]], "relaxed_in": "rev-vdW-DF2", "starting_structure": "a measured one from the Crystallography Open Database", "before_relaxation": {"space_group": "Ia-3d", "cell": {"a": 11.525}, "sites": [["Fe", "24c", 0.125, 0, 0.25], ["Al", "16a", 0, 0, 0], ["Si", "24d", 0.375, 0, 0.25], ["O", "96h", 0.034, 0.049, 0.6528]]}}, "values": {"volume_Å3_per_atom": 9.64, "density_g_per_cm3": 4.29, "formation_energy_eV_per_atom": -2.365, "band_gap_eV": 0.0, "magnetic_order": "antiferromagnetic", "net_spin_moment_μB_per_formula_unit": 0.0, "largest_atomic_spin_moment_μB": 3.45}, "measured": ["Measured at 293 K: a = 11.525 Å (Physics and Chemistry of Minerals 19, 121, 1992; COD 9006109). That crystal was made under high pressure. The relaxed volume is 0.8% larger. In the measured cell, the relaxed fractional coordinates put every atom within 0.02 Å of its measured place."], "notes_on_the_results": {"notes": ["Relaxed Fe₃Al₂Si₃O₁₂: space group Ia-3d, 80 atoms in the primitive cell, 9.64 Å³ per atom, 4.29 g/cm³", "Neighbours: Fe has 8 O (4 at 2.23 and 4 at 2.36 Å). Al has 6 O at 1.90 Å [AlO₆ octahedron]. Si has 4 O at 1.65 Å [SiO₄ tetrahedron, angles 101 to 114°]. O has 1 Si at 1.65 Å, 1 Al at 1.90 Å (Si–O–Al 131°) and 2 Fe at 2.23 and 2.36 Å. The shortest Fe–Si distance is 2.89 Å, Fe–Al 3.23 Å, Al–Si 3.23 Å, Fe–Fe 3.54 Å and Si–Si 3.54 Å.", "Formation energy: −2.365 eV per atom, from ferromagnetic bcc Fe (space group Im-3m), fcc Al (space group Fm-3m), Si (space group Fd-3m) and O₂ molecules.", "Magnetism: undecided, since the lowest states are too close to rank with confidence. One has a net moment of 12.0 μB per formula unit, and the results here are for another, which is antiferromagnetic, with no net moment. Spins are parallel out to 3.54 Å, and opposed in all of the Fe–Fe pairs at 5.40 Å and in all at 5.78 Å. The moments within atomic spheres, whose radii are about 0.4 of each atom's shortest bond and so grow with it, are Fe ±3.45, O ±0.06 μB. A doubled cell would be over our limit of 80 atoms, so spins that are one cell apart were parallel in every start.", "This is the lowest state found from five collinear starts. On the structure relaxed from parallel spins, rougher runs with fewer k-points give the states these energies in meV per Fe, by the share of Fe–Fe pairs that are opposed: this order (none at 3.54 Å and all at 5.40 Å), −3.8; parallel, 0; half at 3.54 Å and half at 5.40 Å, +7.3; 2/3 at 3.54 Å and 2/3 at 5.40 Å, +9.9. With the full k-points, and relaxed only where that promised a gain, this state lies 3.8 meV per Fe below parallel spins. This order promised next to none, so its structure is the one to which the parallel start relaxed. The list leaves out the state without moments, which lies at +2360.", "Band gap (rev-vdW-DF2): none, so it is a metal. Its Fermi level lies about 0.6 eV above a gap of about 1.2 eV, with 12 electrons between them for every 80 atoms, and about 0.3 eV below a gap of about 0.6 eV, with 12 holes between them for every 80 atoms. The density of states at the Fermi level, averaged over about 0.1 eV, is 0.95 per eV per atom."]}, "run_times": {"this_calculation": ["The learned potential PET-OMat, first guess at the structure, which DFT may not use (80 atoms): 12 s on 4 vCPUs (Intel Xeon).", "VASP, rev-vdW-DF2 single point, 8 runs (80 atoms): from 4.9 min (3×3×3 k-mesh, light settings) to 30 min (4×4×4 k-mesh, spin-polarised) on 32 vCPUs, summing to 2.5 h.", "The learned potential PET-OMat, finite-difference Hessian to precondition DFT's relaxation (80 atoms): 14 s on 4 vCPUs (AMD EPYC).", "VASP, rev-vdW-DF2 relaxation (80 atoms, 3×3×3 k-mesh, spin-polarised, 3 steps): 50 min on 32 vCPUs (AMD EPYC).", "VASP, rev-vdW-DF2 single point with band energies (80 atoms, 4×4×4 k-mesh, bands at 19 k-points, spin-polarised): 71 min on 32 vCPUs (Intel Xeon).", "Together these used 144 vCPU-hours."]}}